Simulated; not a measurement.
{"formula": "Pd7InSn2", "space_group": "I4/mmm", "property": "orbital make-up of the electronic states", "method": {"name": "r²SCAN, with Löwdin's projections of the states", "program": "our DFT code", "known_error": "In our tests on 61 crystals, our DFT code and VASP agreed within 0.05 eV on a centre and 1 point on a share nine times in ten, but another choice of orbitals often changes a share by 10 to 60% of itself, and typically moves a centre by 0.1 eV, or by 0.3 for an early metal's d and 0.7 for a metal's p."}, "notes": ["Our DFT code projects the states on free atoms' orbitals, made orthogonal by Löwdin's method, and our own script averages over energy, so counts and shares are approximate.", "A shell's centre is the mean energy of the middle 80% of its filled states, over all its element's atoms, and its marks are the means around their 10% and 90% points. Its count includes its share of the bonds, so a formally empty shell has one too.", "Energies are from the Fermi level, and states are counted down to −12 eV, or −17 for In 5s, In 5p, Sn 5s and Sn 5p. A shell may have gaps between its marks, so its centre is a mean and needn't be a level. Weight in a distant band can pull a mark far out, and the centre too.", "Densities of states are of both spins, and are converged to about 5%, except beside narrow peaks and in dips. Those at the Fermi level are averaged over about 0.1 eV, so beside a steep edge they take in its tail.", "The rest of the states lies in shells that aren't named, such as most elements' outer s, or in no orbital, as between the atoms. Most metals' empty p shells aren't projected on, so their neighbours' counts and shares take in part of that weight.", "These states are calculated without spin–orbit coupling, which would split In 5p and Sn 5p."], "structure": {"cell": {"a": 4.076, "c": 21.517}, "sites": [["Pd", "2a", 0, 0, 0], ["Pd", "4d", 0, 0.5, 0.25], ["Pd", "8g", 0, 0.5, 0.0904], ["In", "2b", 0, 0, 0.5], ["Sn", "4e", 0, 0, 0.1696]], "relaxed_in": "r²SCAN", "starting_structure": "a calculated one from the Alexandria database"}, "values": {"filled_shells": {"Pd 4d": {"electrons_per_atom": 9.4, "centre_eV": -2.89, "lower_mark_eV": -4.6, "upper_mark_eV": -1.4}, "In 5s": {"electrons_per_atom": 1.2, "centre_eV": -6.06, "lower_mark_eV": -7.6, "upper_mark_eV": -0.9}, "In 5p": {"electrons_per_atom": 1.9, "centre_eV": -3.68, "lower_mark_eV": -5.6, "upper_mark_eV": -1.0}, "Sn 5s": {"electrons_per_atom": 1.4, "centre_eV": -7.96, "lower_mark_eV": -9.2, "upper_mark_eV": -2.1}, "Sn 5p": {"electrons_per_atom": 2.5, "centre_eV": -3.58, "lower_mark_eV": -5.3, "upper_mark_eV": -0.7}}, "states_at_the_fermi_level_per_eV_per_atom": 0.35, "mean_states_per_eV_per_atom_in_ranges_from_the_fermi_level": {"−1.5 to 0 eV": 0.68, "−0.3 to 0 eV": 0.31, "0 to 0.3 eV": 0.32, "0 to 1.5 eV": 0.34}, "shares_at_the_fermi_level_percent": {"Pd 4d": 40, "Sn 5p": 28, "In 5p": 10, "Sn 5s": 4, "In 5s": 2, "the rest": 15}, "states_at_the_fermi_level_per_eV_per_atom_of_its_element": {"Pd 4d": 0.2, "In 5s": 0.087, "In 5p": 0.37, "Sn 5s": 0.077, "Sn 5p": 0.49}}, "ground_state": {"method": "r²SCAN", "program": "our DFT code", "energy_above_hull_meV_per_atom": 72, "magnetic_order": "none"}, "notes_on_the_results": {"notes": ["Within 1.5 eV of the Fermi level the density of states, per eV and atom and averaged over about 0.1 eV, is highest (1.35) at −1.45 eV. Within 1.5 eV of the Fermi level it is lowest (0.28) at +0.60 eV."]}, "run_times": {"this_property": ["Our DFT code, r²SCAN single point with density of states (10 atoms, 9×9×9 k-mesh, 16×16×16 k-mesh for the density of states): 16 s on 16 vCPUs (AMD EPYC)."]}}